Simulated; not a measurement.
{"formula": "In2TiO5", "space_group": "Pnma", "property": "point defect", "of": {"defect": "Cl on O's site", "site": ["O", "4c", 0.3714, 0.25, 0.1487]}, "method": {"name": "HSE06 supercell at one k-point, with the atoms held where r²SCAN left them after a search in PBEsol, and corrected for its size", "program": "VASP 6.6.1, with our DFT code for the band gap and the permittivities, and pydefect 0.10.1 for the correction", "known_error": "Twenty donors' levels were 0.13 eV from measured ones on average, but the eight deeper than 0.1 eV were 0.3 off and the worst 1.2."}, "notes": ["Charges from +1 to −1 were calculated, in a supercell of 128 atoms whose images lie 10.1 Å apart. There, at one mean-value k-point, away from Γ, VASP relaxed ten defect structures with PBEsol, and then, with r²SCAN, the best at each charge that the defect held. A relaxation stops, often at its first step in the second functional, once it is predicted to gain under 4 meV more in the first or 8 meV in the second, and that gain is counted. One that runs out of steps may have up to 50 meV left. The size correction (after Kumagai and Oba) uses a static permittivity of 18 to 28 by axis. Of three sites it is on the one that is lowest at a charge of +1, by 0.35 and 2.03 eV in PBEsol. Its other charges were started only there, and on another site its levels may differ. Of the five sites that O has, only three were calculated.", "Only the nearest neighbours are listed, so longer bonds may be left out.", "A shallow level's depth isn't the hybrid's own, since the model takes its mass and permittivity from the study in r²SCAN. In such a compound of Ti, HSE06's gap may be too wide as well as too narrow, and the levels' depths err with it.", "The remaining notes are on the crystal's structure and ground state.", "The gap in r²SCAN is typically 20 to 30% too narrow, by our tests."], "caution": "Some of these results are doubtful; see the notes after them.", "structure": {"cell": {"a": 7.277, "b": 3.5, "c": 14.955}, "sites": [["In", "4c", 0.0999, 0.25, 0.0835], ["In", "4c", 0.1725, 0.25, 0.7395], ["Ti", "4c", 0.1088, 0.25, 0.4222], ["O", "4c", 0.2411, 0.25, 0.3195], ["O", "4c", 0.3464, 0.25, 0.4957], ["O", "4c", 0.3714, 0.25, 0.1487], ["O", "4c", 0.4264, 0.25, 0.9545], ["O", "4c", 0.4391, 0.25, 0.6756]], "relaxed_in": "r²SCAN", "starting_structure": "a calculated one from the Materials Project"}, "values": {"host_band_gap_eV": 3.69, "stable_charges": [1, 0], "transition_levels": [{"charges": "+1/0", "above_valence_band_eV": 3.69, "below_conduction_band_eV": 0.0, "kind": "shallow donor"}]}, "ground_state": {"method": "r²SCAN", "program": "our DFT code", "energy_above_hull_meV_per_atom": 0, "magnetic_order": "none"}, "notes_on_the_results": {"notes": ["VASP then ran HSE06 on two of the defect's structures and on the perfect cell, with the atoms held. Those are the states that were stable in r²SCAN or might become so, and the hybrid hasn't tested any other charge. The valence-band top is the perfect cell's highest level, moved by r²SCAN's step from its k-point to the true top, and the gap of 3.7 eV is HSE06's by our DFT code.", "As the Fermi level rises through the gap, the defect's charge goes from +1 to 0. (+1/0) is shallow: no deeper state of its electron was found, and a hydrogen-like model with a calculated band mass of 0.32 free-electron masses binds it by under 0.01 eV. No negative state was found to be stable in the gap.", "Counting from the valence-band top, the study from r²SCAN's energies, in the same gap, has (+1/0) shallow, under 0.01 eV from the conduction-band bottom by a hydrogen-like model.", "At a charge of +1, it has 1 Ti at 2.41 Å, 3 In at 2.53 Å and 4 O at 2.78 to 2.81 Å, where O had 1 Ti at 2.03 Å, 3 In at 2.20 to 2.24 Å and 4 O at 2.72 to 2.76 Å.", "In HSE06 some of the charge is in a band at a charge of 0, so that state is left out.", "At a charge of −1 the extra electrons spread widely from each of the search's usual starting structures that settled in PBEsol, whose conduction band lies too low. So four distorted starting structures were relaxed again at a k-point where that band lies 0.78 eV higher. None gave a settled structure with those electrons localised in the gap. A DX centre isn't ruled out.", "These further numbers aren't settled. A state at a charge of 0 isn't counted, since some of the charge is in a band. If it is counted, then by HSE06's own states, at +1 and 0, (+1/0) lies 0.42 eV inside the conduction band. The energy of so spread an electron depends on the cell. At its one k-point, the perfect crystal's lowest empty level lies 0.53 eV above the conduction-band bottom, and the electron gains up to 0.09 eV by exchange with itself."]}, "run_times": {"this_property": ["Our DFT code, r²SCAN single point (32 atoms, 30 k-points): 18 s on 4 vCPUs (AMD EPYC).", "Our DFT code, HSE06 single point with band energies (32 atoms, 30 k-points, bands at 3 k-points): 3.9 min on 16 vCPUs (AMD EPYC).", "Our DFT code, r²SCAN single point with band energies (32 atoms, 64 k-points, bands at 4 k-points): 13 s on 16 vCPUs (AMD EPYC).", "Our DFT code, r²SCAN DFPT Γ-point phonons, permittivity and Born charges with their ground state (32 atoms, 42 k-points, further k-points of its own for the field's response): 1.8 min on 16 vCPUs (AMD EPYC).", "pydefect, finite-size charge corrections, 13 runs: 2 to 3 s each on 4 vCPUs (Intel Xeon), summing to 28 s.", "Its runs, timed or not, include those on the perfect crystal, and the semilocal search for the defect's structures."]}}